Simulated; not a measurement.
{"title": "Au dissolved in HfC", "series": ["Au in conducting carbides, between the sites", "Au in conducting carbides, on a metal's site", "Au in conducting carbides, on a non-metal's site", "Guests in HfC, between the sites", "Guests in HfC, on the C site", "Guests in HfC, on the Hf site"], "method": "Plane-wave PAW DFT in our DFT code, in a neutral periodic cell of the ideal crystal, of fixed size, at 0 K, with no zero-point energy or spin–orbit coupling. The learned potentials PET-MAD-S 1.6 and PET-OMat-S 1.0 proposed starting structures, and give none of the values. r²SCAN relaxed them with quicker settings: a 2×2×2 k-mesh, a smearing of 0.2 eV, coarser grids, larger cores for a host's late metals, and plane waves that fade out around 390 eV. r²SCAN's energies are single points at those structures, on a 5×5×5 mesh (interpolated from a coarser one) with that cutoff at 450 eV and a search for lower electronic and magnetic states, and are extrapolated from a smearing of 0.1 eV to none. PBEsol, RPBE and optB86b-vdW gave single points on the coarse mesh, with spin only where r²SCAN has moments and with those structures stretched to each one's own lattice, and take r²SCAN's correction for the mesh.", "definitions": "A solution energy is that of putting one guest atom in the crystal, and is positive where that costs energy. The guest comes from face-centred cubic Au. A removed host atom goes to a reservoir at either of two limits. Each is where the host meets that pure element (hexagonal close-packed Hf; diamond) or, if that comes first, where the other element's vacancies cost nothing. Each method has its own limits, which are named as in r²SCAN. These are outer bounds, which ignore antisites, the host's other compounds and any that the guest would form. A relaxation volume is by how much the defect would swell a free crystal, from the cell's pressure. The strain energy is roughly what that swelling would take off the solution energy, and hasn't been taken off. A route's highest saddle includes the making of any vacancy, and so is its activation energy in equilibrium, along its easiest direction. Routes and sites that aren't listed aren't compared, and may be lower.", "known_errors": "These solution energies haven't been checked against measurements. Interstitials' barriers in compounds haven't been checked against measurements. In compounds, activation energies were on average 51% off the measured ones, and 9 of 10 were too high. That misses our mark for the values. In tests, a final mesh 1.6 times as dense moved 9 solution energies by 0.03 eV on average (0.9% of their size, and 0.06 eV at most). Cells of twice the size moved 15 solution energies by 0.05 eV on average (1.4% of their size, and 0.19 eV at most). VASP in our DFT code's place moved 9 solution energies by 0.01 eV on average (0.3% of their size, and 0.03 eV at most).", "doubts": ["Some of these results are doubtful; see the notes after them."], "host": {"name": "HfC", "structure": "rock salt", "space_group": "Fm-3m (225)", "r²SCAN lattice constants, Å": [4.641, 4.641, 4.641], "r²SCAN bulk modulus, GPa": 245, "supercell": "128 sites, at least 13.13 Å from their images", "formation energy, eV per atom": {"r²SCAN": -1.14, "PBEsol": -1.0, "RPBE": -0.97, "optB86b-vdW": -1.05}, "r²SCAN mean Bader charges, e": {"Hf": 2.07, "C": -2.07}, "r²SCAN chemical potentials, in eV from the pure elements'": {"Hf-rich (where C vacancies cost nothing)": {"Hf": -0.84, "C": -1.44}, "C-rich": {"Hf": -2.28, "C": 0.0}}}, "sites": {"on the Hf site": {"solution energy, eV": {"against pure Hf": {"r²SCAN": 7.41, "PBEsol": 7.12, "RPBE": 7.01, "optB86b-vdW": 7.13}, "Hf-rich (where C vacancies cost nothing)": {"r²SCAN": 6.57, "PBEsol": 6.33, "RPBE": 6.18, "optB86b-vdW": 6.45}, "C-rich": {"r²SCAN": 5.13, "PBEsol": 5.11, "RPBE": 5.06, "optB86b-vdW": 5.04}}, "agreement": "r²SCAN, PBEsol, RPBE and optB86b-vdW put its value against pure Hf from 7.01 to 7.41 eV, a spread of 5% of r²SCAN's value.", "in r²SCAN": {"guest's nearest atoms' distances, Å": {"C": [2.34, 2.34, 2.34, 2.34, 2.34, 2.34]}, "guest's Bader charge, e": 0.34, "guest's Bader volume, Å³": 16.0, "guest's moment, μB": 0.0, "relaxation volume, Å³": -0.7, "those distances in the perfect crystal, Å": {"C": [2.32, 2.32, 2.32, 2.32, 2.32, 2.32]}, "guest's distance from the site, Å": 0.0, "largest move of a host atom, Å": 0.02, "strain energy of the fixed cell, eV": 0.0, "atoms around the guest (x y z from it, Å)": "C -2.34 0.00 0.00; C 0.00 0.00 -2.34; C 0.00 0.00 2.34; C 0.00 -2.34 0.00; C 0.00 2.34 0.00; C 2.34 0.00 0.00; Hf -2.32 0.00 2.32; Hf -2.32 2.32 0.00; Hf 0.00 2.32 -2.32; Hf 0.00 -2.32 2.32; Hf 2.32 -2.32 0.00; Hf -2.32 0.00 -2.32; Hf 2.32 0.00 -2.32; Hf -2.32 -2.32 0.00; Hf 0.00 -2.32 -2.32; Hf 0.00 2.32 2.32; Hf 2.32 2.32 0.00; Hf 2.32 0.00 2.32"}}, "on the C site": {"solution energy, eV": {"against pure C": {"r²SCAN": 4.49, "PBEsol": 4.45, "RPBE": 4.3, "optB86b-vdW": 4.44}, "Hf-rich (where C vacancies cost nothing)": {"r²SCAN": 3.05, "PBEsol": 3.23, "RPBE": 3.18, "optB86b-vdW": 3.03}, "C-rich": {"r²SCAN": 4.49, "PBEsol": 4.45, "RPBE": 4.3, "optB86b-vdW": 4.44}}, "agreement": "r²SCAN, PBEsol, RPBE and optB86b-vdW put its value against pure C from 4.30 to 4.49 eV, a spread of 4% of r²SCAN's value.", "in r²SCAN": {"guest's nearest atoms' distances, Å": {"Hf": [2.57, 2.57, 2.57, 2.57, 2.57, 2.57], "C": [3.28, 3.28, 3.29, 3.29, 3.29, 3.29, 3.29, 3.29, 3.29, 3.29, 3.29, 3.29]}, "guest's Bader charge, e": -1.1, "guest's Bader volume, Å³": 20.1, "guest's moment, μB": 0.0, "relaxation volume, Å³": 17.8, "those distances in the perfect crystal, Å": {"Hf": [2.32, 2.32, 2.32, 2.32, 2.32, 2.32]}, "guest's distance from the site, Å": 0.0, "largest move of a host atom, Å": 0.25, "strain energy of the fixed cell, eV": 0.15, "atoms around the guest (x y z from it, Å)": "Hf -2.57 0.00 0.00; Hf 0.00 0.00 -2.57; Hf 0.01 2.57 0.00; Hf 0.00 -2.57 0.00; Hf 0.01 0.00 2.57; Hf 2.57 0.00 0.00; C -2.32 0.00 -2.32; C -2.32 -2.32 0.00; C 0.00 -2.32 -2.32; C 0.00 2.32 2.32; C -2.32 2.33 0.00; C 2.33 2.32 0.00; C -2.32 0.00 2.33; C 2.33 0.00 2.33; C 0.00 2.33 -2.32; C 2.33 0.00 -2.32; C 0.00 -2.33 2.33; C 2.33 -2.33 0.00"}}, "added, as an interstitial": {"solution energy, eV": {"r²SCAN": 7.8, "PBEsol": 7.98, "RPBE": 7.49, "optB86b-vdW": 7.82}, "agreement": "r²SCAN, PBEsol, RPBE and optB86b-vdW put it from 7.49 to 7.98 eV, a spread of 6% of r²SCAN's value.", "in r²SCAN": {"form": "The guest is on a site of C, 0.12 Å from its centre. Empty or shared site: C (3.2 Å from the guest). An atom of C (2.6 Å from the guest) lies off the sites, 1.26 Å from an atom of C. An atom of C (3.5 Å from the guest) lies off the sites, 1.26 Å from an atom of C.", "guest's nearest atoms' distances, Å": {"Hf": [2.56, 2.57, 2.57, 2.59, 2.61, 2.64], "C": [2.6, 3.22, 3.23, 3.25, 3.25, 3.3]}, "guest's Bader charge, e": -1.04, "guest's Bader volume, Å³": 19.8, "guest's moment, μB": 0.0, "relaxation volume, Å³": 28.7, "atoms around the guest (x y z from it, Å)": "Hf 0.00 -2.56 0.16; Hf -2.57 0.11 0.09; Hf 2.57 0.11 0.10; Hf 0.00 0.44 -2.56; C 0.00 -1.53 -2.10; Hf 0.00 0.10 2.61; Hf 0.00 2.64 0.09; C -2.31 -2.24 0.08; C 2.32 -2.25 0.08; C -2.34 0.14 -2.25; C 2.34 0.13 -2.25; C 0.00 -2.26 2.41; C 2.33 0.08 2.41; C -2.33 0.08 2.41; C 2.33 2.42 0.09; C -2.33 2.42 0.09; C 0.00 2.56 -2.23; C 0.00 2.40 2.41", "strain energy of the fixed cell, eV": 0.39}}}, "compared": {"Hf-rich (where C vacancies cost nothing)": {"lowest of these sites": {"r²SCAN": "C site", "PBEsol": "C site", "RPBE": "C site", "optB86b-vdW": "C site"}, "each route's highest saddle over the guest on its lowest site, or in a pair with a vacancy where that lies lower, eV": {"as an interstitial": {"r²SCAN": 8.13, "PBEsol": 8.02, "RPBE": 7.65, "optB86b-vdW": 8.16}, "by Hf vacancies": {"r²SCAN": 13.74, "PBEsol": 13.08, "RPBE": 12.0, "optB86b-vdW": 13.56}, "by C vacancies": {"r²SCAN": 4.05, "PBEsol": 3.79, "RPBE": 3.68, "optB86b-vdW": 3.9}}, "such a pair's depth under the lowest site, with its vacancy paid for and with no clusters, eV": {"on C sites": {"r²SCAN": 0.15, "PBEsol": 0.16, "RPBE": 0.16, "optB86b-vdW": 0.16}}, "lowest of these routes": {"r²SCAN": "by C vacancies", "PBEsol": "by C vacancies", "RPBE": "by C vacancies", "optB86b-vdW": "by C vacancies"}}, "C-rich": {"lowest of these sites": {"r²SCAN": "C site", "PBEsol": "C site", "RPBE": "C site", "optB86b-vdW": "C site"}, "each route's highest saddle over the guest on its lowest site, eV": {"as an interstitial": {"r²SCAN": 6.54, "PBEsol": 6.64, "RPBE": 6.37, "optB86b-vdW": 6.58}, "by Hf vacancies": {"r²SCAN": 9.26, "PBEsol": 9.27, "RPBE": 8.48, "optB86b-vdW": 9.15}, "by C vacancies": {"r²SCAN": 5.35, "PBEsol": 4.84, "RPBE": 4.64, "optB86b-vdW": 5.16}}, "lowest of these routes": {"r²SCAN": "by C vacancies", "PBEsol": "by C vacancies", "RPBE": "by C vacancies", "optB86b-vdW": "by C vacancies"}}}, "notes_on_the_results": {"doubts": ["The route by Hf vacancies has doubts, which its own record lists."]}, "run_times": ["r²SCAN relaxation of the perfect supercell, in our DFT code (128 atoms): 133 s on 16 vCPUs (AMD EPYC).", "r²SCAN single points at the full cutoff, on the fine mesh with a search for lower electronic states, and on the coarse mesh, in our DFT code (128 atoms): 469 s on 32 vCPUs (AMD EPYC).", "single points in PBEsol, RPBE, optB86b-vdW, in our DFT code (128 atoms): 237 s on 8 vCPUs (AMD EPYC).", "relaxations of a reference crystal or molecule in each functional, in our DFT code, 8 runs (1 to 8 atoms): 5 to 24 s each on 8 vCPUs (AMD EPYC, Intel Xeon).", "a search for single sites' forms with the learned potential PET-OMat-S 1.0, which only proposes structures, 2 runs (128 atoms): 89 to 95 s each on 4 vCPUs (AMD EPYC).", "r²SCAN relaxations of one site, in our DFT code, 2 runs (128 atoms): 154 to 187 s each on 8 vCPUs (AMD EPYC 9755).", "r²SCAN single points at the full cutoff, on the fine mesh with a search for lower electronic states, and on the coarse mesh, in our DFT code, 5 runs (128 to 129 atoms): 45 to 58 s each on one H100.", "single points in PBEsol, RPBE, optB86b-vdW, in our DFT code, 3 runs (128 to 129 atoms): 13 to 22 s each on one H100.", "a search for forms and paths with the learned potential PET-OMat-S 1.0, which only proposes structures (129 atoms): 1,430 s on 8 vCPUs (AMD EPYC).", "a stretch of the search for the lowest path, which is many r²SCAN relaxations and elastic bands, in our DFT code (129 atoms): 328 s on one H100."]}